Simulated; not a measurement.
{"formula": "C10H2Ag4O8", "space_group": "P2_1/c", "property": "relaxed structure and formation energy", "method": {"name": "r²SCAN+rVV10", "program": "dft", "known_error": "On molecular and organic crystals with hydrogen in our tests, none with a Hubbard U, it put 14 formation energies 0.1 eV per atom below their measured enthalpies, and made volumes 5% too small, on average. Its competing phases and elements may have used any of our builds. Put on one zero, their energies agreed within 0.13 meV per atom in nine of ten, but about one magnetic run in fifty ended in another state."}, "notes": ["The hull is built from a list of measured and predicted phases of these elements, in the same method. Most of those were relaxed by a learned potential and then loosely by DFT, which in a few left the potential's cell as it was.", "In our tests the cohesive energies of 22 transition metals missed by 0.4 eV per atom on average, and a compound carries its elements' errors in proportion.", "An organic compound can lie far above the hull and still keep, since its bonds change only over high barriers.", "The groups are judged by their atoms' distances, and leave out bonds to metals.", "A label such as Ag1 counts that element's sites, in the structure's order.", "The formation energy is relative to fcc Ag, H₂ molecules, graphite and O₂ molecules.", "Our list of phases has no other structure of this formula, so none was compared.", "r²SCAN+rVV10 puts Cu's and Ag's filled d levels too high, so such a compound's gap is typically 0.8 to 1.5 eV too narrow, and can close."], "caution": "Some of these results are doubtful; see the notes after them.", "values": {"formation_energy_eV_per_atom": -0.508, "energy_above_hull_meV_per_atom": 231, "cohesive_energy_eV_per_atom": 5.39, "band_gap_eV": 2.28, "gap_is_direct": false, "least_direct_gap_eV": 2.36, "density_g_per_cm3": 4.15, "volume_Å3_per_atom": 11.36, "magnetic_order": "none", "covalent_groups_of_non_metals_per_formula_unit": {"C10H2O8": 1}, "dimensions_of_bonding": 3, "is_polar": false, "nearest_neighbours_Å": {"H–C": 1.09, "C–O": 1.25, "C–C": 1.39, "Ag–O": 2.23}, "neighbours": {"Ag1": "4 O at 2.29 to 2.40 Å and 2 Ag at 2.85 and 3.06 Å [AgO₄, with angles of 90 to 145°]", "Ag2": "4 O at 2.23 to 2.58 Å and 2 Ag at 2.85 and 3.06 Å [AgO₄, with angles of 78 to 164°; 1 more O at 2.98 Å]", "H": "1 C at 1.09 Å", "C1 and C2": "2 O at 1.25 to 1.28 Å (123 to 126° apart) and 1 C at 1.49 to 1.50 Å", "C3 and C4": "3 C at 1.39 to 1.50 Å", "C5": "1 H at 1.09 Å and 2 C at 1.39 Å (C–C–C 120°)", "O1": "1 C at 1.28 Å and 3 Ag (1 at 2.35, 1 at 2.40 and 1 at 2.58 Å)", "O2 and O3": "1 C at 1.26 to 1.27 Å and 2 Ag at 2.29 to 2.41 Å", "O4": "1 C at 1.25 Å and 1 Ag at 2.23 Å (C–O–Ag 115°)"}, "lowest_mixture_of_other_formulas": [{"formula": "CO2", "space_group": "Pa-3", "share_of_atoms": 0.438, "formation_energy_eV_per_atom": -1.384, "structure_is_from": "the Materials Project"}, {"formula": "C", "share_of_atoms": 0.271}, {"formula": "Ag", "share_of_atoms": 0.167}, {"formula": "H2O", "space_group": "R-3", "share_of_atoms": 0.125, "formation_energy_eV_per_atom": -1.067, "structure_is_from": "the Materials Project"}], "energy_above_that_mixture_meV_per_atom": 231}, "measured": ["Measured at 296 K: a = 8.328 Å, b = 6.317 Å, c = 10.945 Å and β = 94.36° (Tahir et al., Acta Crystallographica E, 2009; COD 2221784). The relaxed volume is 5.1% smaller. In the measured cell, the relaxed fractional coordinates put every atom but H within 0.20 Å of its measured place, and every H within 0.27 Å. A measured place of H is often rough, above all where it was found with X-rays, which hardly see H and put it too near the atom that it is bonded to. One C atom's nearest C in the measured crystal lies at 1.47 Å, and in the relaxed one those two lie 1.50 Å apart. Either the calculation or the measurement may be at fault, since published coordinates are often much less sure than the cell.", "Measured: volume 11.96 Å³/atom (296 K, diffraction)."], "structure": {"cell": {"a": 8.353, "b": 6.134, "c": 10.649, "beta": 87.43}, "sites": [["Ag", "4e", 0.0797, 0.0484, 0.2115], ["Ag", "4e", 0.1472, 0.6669, 0.0651], ["H", "4e", 0.379, 0.1948, 0.6247], ["C", "4e", 0.193, 0.1689, 0.9377], ["C", "4e", 0.3248, 0.6994, 0.3007], ["C", "4e", 0.3504, 0.0798, 0.9721], ["C", "4e", 0.4196, 0.5905, 0.3998], ["C", "4e", 0.4308, 0.1692, 0.0719], ["O", "4e", 0.1011, 0.2407, 0.5215], ["O", "4e", 0.1571, 0.1479, 0.8247], ["O", "4e", 0.2158, 0.6724, 0.8432], ["O", "4e", 0.357, 0.66, 0.1872]], "relaxed_in": "r²SCAN+rVV10", "before_relaxation": {"source": "a measured one from the Crystallography Open Database", "space_group": "P2_1/c", "cell": {"a": 8.328, "b": 6.317, "c": 10.945, "beta": 94.36}, "sites": [["Ag", "4e", 0.0997, 0.0523, 0.2035], ["Ag", "4e", 0.1556, 0.6647, 0.0519], ["H", "4e", 0.3952, 0.2281, 0.6164], ["C", "4e", 0.1874, 0.1727, 0.9386], ["C", "4e", 0.3167, 0.685, 0.2996], ["C", "4e", 0.3498, 0.0818, 0.971], ["C", "4e", 0.4135, 0.5821, 0.4012], ["C", "4e", 0.4363, 0.1642, 0.0701], ["O", "4e", 0.1054, 0.2412, 0.5218], ["O", "4e", 0.1422, 0.1563, 0.83], ["O", "4e", 0.2066, 0.6892, 0.8346], ["O", "4e", 0.352, 0.6473, 0.1913]]}}, "notes_on_the_results": {"notes": ["DFT reaches this structure both by itself and after a learned potential has taken the relaxation's first steps. No distortion of lower symmetry was looked for, except any that an order of spins or orbitals brings, so the crystal may be unstable against one.", "Its volume ends 5% smaller than in the measured structure from which it began.", "Through its 4 O, Ag1 shares corners with 5 Ag (Ag–O–Ag 94 to 119°). Through its 4 O, Ag2 shares an edge with 1 Ag, and corners with 3 Ag (Ag–O–Ag 112 to 119°). That count leaves out C.", "The relaxed crystal is itself among the listed phases, and the Materials Project or the COD lists a sample in its space group.", "No moments survive from a start with parallel spins.", "The band gap is indirect, from the zone-boundary point k = (0.5, 0, 0) to a point near k = (0, 0.42, 0). The least direct gap lies at the zone-boundary point k = (0.5, 0, 0). Here k is in the reciprocal axes of the conventional cell."]}, "run_times": {"relaxation_and_ground_state": ["The learned potential PET-MAD, first guess at the structure, which DFT may not use (48 atoms): 15 s on 4 vCPUs (Intel Xeon).", "r²SCAN+rVV10 single point, 3 runs (48 atoms): from 13 s (18 k-points, spin-polarised) to 20 s (72 k-points) on 16 vCPUs (AMD EPYC), summing to 48 s.", "r²SCAN+rVV10 relaxation, 3 runs (48 atoms): from 9 s (12 k-points, 2 steps) to 26 s (18 k-points, 11 steps) on 16 vCPUs (AMD EPYC), summing to 54 s.", "r²SCAN+rVV10 single point with band energies, 3 runs (48 atoms, 18 k-points): from 10 s (bands at 9 k-points) to 22 s (bands at 54 k-points) on 16 vCPUs (AMD EPYC), summing to 51 s.", "Together these used 42 vCPU-minutes."]}}